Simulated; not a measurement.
{"formula": "Rb3Ta2NCl10", "space_group": "I4/mmm", "property": "orbital make-up of the electronic states", "method": {"name": "r²SCAN+rVV10, with Löwdin's projections of the states", "program": "our DFT code", "known_error": "In our tests on 61 crystals, our DFT code and VASP agreed within 0.05 eV on a centre and 1 point on a share nine times in ten, but another choice of orbitals often changes a share by 10 to 60% of itself, and typically moves a centre by 0.1 eV, or by 0.3 for an early metal's d and 0.7 for a metal's p."}, "notes": ["Our DFT code projects the states on free atoms' orbitals, made orthogonal by Löwdin's method, and our own script averages over energy, so counts and shares are approximate.", "A shell's centre is the mean energy of the middle 80% of its filled states, over all its element's atoms, and its marks are the means around their 10% and 90% points. Its count includes its share of the bonds, so a formally empty shell has one too.", "What a shell has below the lowest energy that is counted, as in the 2s bands of N, O and F, is left out, so its count can be short.", "Energies are from the valence-band top, and states are counted down to −12 eV, or −17 for Rb 4p. A shell may have gaps between its marks, so its centre is a mean and needn't be a level. Weight in a distant band can pull a mark far out, and the centre too.", "The shares of the highest filled and the lowest empty state are means over any states that are degenerate with them. Those within 0.3 eV can differ, since a flatter band nearby can outweigh that state.", "The rest of the states lies in shells that aren't named, such as most elements' outer s, or in no orbital, as between the atoms. Most metals' empty p shells aren't projected on, so their neighbours' counts and shares take in part of that weight.", "These states are calculated without spin–orbit coupling, which would split Rb 4p and Ta 5d.", "The remaining notes are on the crystal's structure and ground state.", "The gap of a halide in r²SCAN+rVV10 is typically 25 to 35% too narrow, by our tests."], "structure": {"cell": {"a": 7.03, "c": 18.163}, "sites": [["Rb", "2a", 0, 0, 0], ["Rb", "4d", 0, 0.5, 0.25], ["Ta", "4e", 0, 0, 0.3979], ["N", "2b", 0, 0, 0.5], ["Cl", "4e", 0, 0, 0.2563], ["Cl", "16m", 0.2393, 0.2393, 0.3869]], "relaxed_in": "r²SCAN+rVV10", "starting_structure": "a calculated one, made by putting other elements into a structure from the Materials Project or the Crystallography Open Database and relaxing it with the learned potential PET-OMat"}, "values": {"filled_shells": {"Rb 4p": {"electrons_per_atom": 6.0, "centre_eV": -8.57, "lower_mark_eV": -8.7, "upper_mark_eV": -8.5}, "Ta 5d": {"electrons_per_atom": 2.7, "centre_eV": -2.9, "lower_mark_eV": -3.6, "upper_mark_eV": -1.3}, "N 2p": {"electrons_per_atom": 3.9, "centre_eV": -1.73, "lower_mark_eV": -3.7, "upper_mark_eV": -0.1}, "Cl 3p": {"electrons_per_atom": 5.5, "centre_eV": -1.6, "lower_mark_eV": -3.3, "upper_mark_eV": -0.3}}, "shares_within_0.3_eV_of_the_valence_band_top_percent": {"Cl 3p": 80, "N 2p": 15, "Ta 5d": 4, "the rest": 1}, "shares_within_0.3_eV_of_the_conduction_band_bottom_percent": {"Ta 5d": 78, "Cl 3p": 18, "the rest": 4}, "shares_of_the_highest_filled_state_percent": {"Cl 3p": 80, "N 2p": 14, "Ta 5d": 5, "the rest": 1}, "shares_of_the_lowest_empty_state_percent": {"Ta 5d": 73, "Cl 3p": 17, "the rest": 10}}, "ground_state": {"method": "r²SCAN+rVV10", "program": "our DFT code", "energy_above_hull_meV_per_atom": 0, "magnetic_order": "none"}, "notes_on_the_results": {"notes": ["The highest energy at which Rb 4p holds most of the states is −8.46 eV, and the next band begins 4.30 eV above that."]}, "run_times": {"this_property": ["Our DFT code, r²SCAN+rVV10 single point with density of states (16 atoms, 4×4×4 k-mesh, 9×9×9 k-mesh for the density of states): 49 s on 16 vCPUs (Intel Xeon)."]}}